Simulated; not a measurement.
{"formula": "Pb5(PO4)3Cl", "space_group": "P6_3/m", "property": "the electronic and static permittivities, Born charges and optical vibrations at Γ", "method": {"name": "the dielectric response, starting from the crystal as relaxed in BLYP", "program": "our DFT code", "run_in": "BLYP", "as_run": ["Our DFT code calculated the response to a field and the vibrations at Γ by perturbation theory in BLYP, for the relaxed crystal."], "by_quantity": ["birefringence: BLYP, of the electrons alone, at long wavelengths; in size", "refractive index: BLYP, of the electrons alone, at long wavelengths"], "in_general": "Perturbation theory gives the electronic permittivity and, except in most magnets, the Born charges. Where it can't take the ground state's functional, another stands in. Harmonic vibrations give the ions' part. Against measurements, r²SCAN's electronic permittivity was typically 5% off (HSE06's 2%), at worst 31% high or 66% low, and the top frequency 3%. Across 120 crystals, r²SCAN's static permittivity was typically 4% off below 20, and 21% above. Our DFT code gives the electrons' response and force constants. A repeat uses VASP. Our own scripts take slopes where runs give only forces or Berry phases, impose symmetry and sum rules, find the modes, and apply Gonze and Lee's formulas."}, "notes": ["Our DFT code calculated the response to a field and the vibrations at Γ by perturbation theory in BLYP, for the relaxed crystal."], "caution": "Some of these results are doubtful; see the notes after them.", "structure": {"cell": {"a": 10.391, "c": 7.452}, "sites": [["Pb", "4f", "1/3", "2/3", 0.0068], ["Pb", "6h", 0.2655, 0.0251, 0.25], ["P", "6h", 0.4132, 0.3811, 0.25], ["O", "6h", 0.1376, 0.6462, 0.25], ["O", "6h", 0.5319, 0.1216, 0.25], ["O", "12i", 0.0851, 0.3622, 0.5813], ["Cl", "2b", 0, 0, 0]], "relaxed_in": "BLYP", "starting_structure": "a measured one from the Crystallography Open Database"}, "values": {"electronic_permittivity": 4.12, "static_permittivity": null, "refractive_index": 2.031, "birefringence": 0.003, "lowest_optical_vibration_at_Γ_in_cm⁻¹": -38, "highest_vibration_at_Γ_without_the_longitudinal_shift_in_cm⁻¹": 1026, "highest_vibration_at_Γ_with_the_longitudinal_shift_in_cm⁻¹": 1026}, "notes_on_the_results": {"notes": ["Electronic permittivity ε∞, with the ions held: 4.13 in the plane of a and b and 4.11 along c, with a mean of 4.12. Well below the gap and above the vibrations, the mean gives a refractive index of 2.031, and the birefringence is 0.003, with the lower index for a field along c.", "Born charges in e, as means over directions, with their range over an element's sites: Pb +3.32 to +3.38, P +3.65, O −2.30 to −2.11, Cl −1.80.", "The static permittivity is too unsure to count as a result. A vibration at Γ is imaginary, at 38i cm⁻¹, so in BLYP the crystal would distort, unless zero-point motion or heat holds it. The ions' response holds only at a minimum. Moving the atoms along the vibration at 38i cm⁻¹ would lower the space group to P6_3. From the electrons and the real vibrations alone, the static permittivity would be 27.4 in the plane of a and b and 38.0 along c, with a mean of 30.9.", "Optical vibrations at Γ, without the longitudinal shift, run from 38i to 1026 cm⁻¹, and number 123. Other imaginary ones lie at 23i cm⁻¹. The lowest one's kinetic energy is 53% Pb, 34% O and 13% P, and the highest one's 55% O and 45% P. With the field that a long polar wave brings, the polar vibrations reach 1018 cm⁻¹ at most, so the highest frequency is still the 1026 of one that isn't polar.", "By site, the lowest vibration's kinetic energy is 45% Pb2, 30% O3 and 13% P."], "on_the_method": {"caveats": ["The static permittivity is too unsure to count as a result. A vibration at Γ is imaginary, at 38i cm⁻¹, so in BLYP the crystal would distort, unless zero-point motion or heat holds it.", "Other imaginary ones lie at 23i cm⁻¹."]}}, "run_times": {"this_calculation": ["Our DFT code, BLYP DFPT Γ-point phonons, permittivity and Born charges with their ground state (42 atoms, 3×3×3 k-mesh, further k-points of its own for the field's response): 4.2 min on 16 vCPUs (AMD EPYC).", "Our DFT code, BLYP DFPT Γ-point phonons with their ground state (42 atoms, 80 k-points): 7.4 min on 16 vCPUs (Intel Xeon).", "Together these used 3.1 vCPU-hours."]}}